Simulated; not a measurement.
{"formula": "BiGaCl4", "space_group": "C2/c", "property": "spin–orbit splittings at the band edges", "method": {"name": "r²SCAN with spin–orbit coupling", "program": "dft", "known_error": "In our tests on 11 semiconductors with no atom heavier than tellurium, r²SCAN's split-off energies were typically 5% under the measured ones (in Carrier and Wei, arXiv:cond-mat/0403409), while its gaps are usually too narrow, and its spin splittings have had only one test against measurement (Sakano et al., arXiv:1205.3005)."}, "notes": ["The bands, and so the gap, were made self-consistent with spin–orbit coupling, with no atom moved.", "The crystal has an inversion, which with time reversal keeps every level twofold, so no band's spins are split.", "Coordinates of k are in the reciprocal axes of the conventional cell.", "The remaining notes are on the crystal's structure and ground state.", "Without spin–orbit coupling, the gap in r²SCAN+rVV10 of a compound of Pb, Bi or Po can be far wider than the real one, as it is in PbTe and Bi₂Te₃.", "With spin–orbit coupling a gap in r²SCAN+rVV10 is usually too narrow, so it needn't be nearer the real one than the gap without."], "values": {"r²SCAN_gap_without_the_coupling_eV": 3.02, "r²SCAN_gap_with_the_coupling_eV": 2.2, "valence_top_at": "Γ", "conduction_bottom_at": "near k = (0.08, 1, 0.05)", "valence_spin_splitting_meV": 0, "valence_spin_splitting_coefficient_α_eV_Å": 0, "conduction_spin_splitting_meV": 0, "conduction_spin_splitting_coefficient_α_eV_Å": 0}, "structure": {"cell": {"a": 7.603, "b": 17.119, "c": 6.53, "beta": 117.58}, "sites": [["Ga", "4e", 0, 0.191, 0.25], ["Bi", "4e", 0, 0.4284, 0.25], ["Cl", "8f", 0.2294, 0.4477, 0.7145], ["Cl", "8f", 0.2365, 0.3193, 0.228]], "relaxed_in": "r²SCAN+rVV10", "starting_structure": "a guess, made by putting other elements into a known structure and scaling its cell"}, "ground_state": {"method": "r²SCAN+rVV10", "program": "dft", "energy_above_hull_meV_per_atom": 170, "magnetic_order": "none"}, "notes_on_the_results": {"notes": ["Without the coupling, neither edge is a threefold level that lies clear of the other bands, so no split-off energy is given."]}, "run_times": {"this_property": ["r²SCAN single point, 2 runs (12 atoms): 11 s (24 k-points) and 30 s (120 k-points) on 4 vCPUs (AMD EPYC).", "r²SCAN single point with band energies (12 atoms, 24 k-points, bands at 54 k-points): 5 s on 16 vCPUs (AMD EPYC).", "r²SCAN single point with band energies (12 atoms, 24 k-points, bands at 10 k-points): 12 s on 4 vCPUs (Intel Xeon).", "r²SCAN+SOC single point with band energies (12 atoms, 24 k-points, with a search for the band edges): 6.5 min on 16 vCPUs (AMD EPYC).", "Together these used 1.8 vCPU-hours."]}}